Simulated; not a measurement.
{"series": "surface segregation, as the cover changes (dopant: Pb; crystal: Ge; face: (110))", "what_changes": "the cover", "about": "These values are gathered from the members' own records, and the series may have further members that aren't given here. A pair of members is compared in the methods that have both. The methods disagree on it if two put it in opposite orders, each by more than any stated margin, and it's otherwise too close to tell if one is within that margin. Signs are counted likewise. A percentage is null where the mean size is within the margin. Agreement between methods doesn't show that they're right.", "quantities": [{"quantity": "the segregation energy from a deep layer to the lowest site in the outermost layer of the atoms that it replaces, with any cover left in place, in eV", "methods_and_checks": ["Plane-wave PAW DFT on slabs in the DFT code, with no zero-point terms. The structures were relaxed with r²SCAN+rVV10, and any other method is a single point on those. This sort of step missed our check against measurements. Against 6 measured segregation enthalpies on Si(001) and Ge(001), r²SCAN+rVV10 was off by 0.29 eV on average (53% of their mean size), and too low in 4. On the same structures the error was 0.30 eV (53%) in HSE06-D3(BJ), 0.26 eV (47%) in rev-vdW-DF2, 0.28 eV (51%) in RPBE. Of 9 differences over 0.3 eV between those cases, r²SCAN+rVV10 had the right sign in 8, and was off by 0.39 eV (72%) on average. The references are all one laboratory's, from growth that may not have reached equilibrium, and no compound was checked. RPBE has no dispersion term, so can put a state that dispersion binds, as it does a large adsorbed molecule, far too high. The methods' agreement is therefore also counted without it. "], "members": [{"member": "Cl", "r²SCAN+rVV10": -0.01, "HSE06-D3(BJ)": 0.15, "rev-vdW-DF2": -0.12, "RPBE": -0.14}, {"member": "H", "r²SCAN+rVV10": 0.13, "HSE06-D3(BJ)": 0.18, "rev-vdW-DF2": 0.08, "RPBE": 0.08, "ωB97M-V": 0.14}], "agreement": {"margin": 0.03, "all methods but RPBE": {"on_each_member's_sign": {"agree": 1, "disagree": 1}, "on_each_pair's_order": {"agree": 0, "disagree": 0, "too_close_to_tell": 1}}, "all methods": {"on_each_member's_sign": {"agree": 1, "disagree": 1}, "on_each_pair's_order": {"agree": 0, "disagree": 0, "too_close_to_tell": 1}}, "HSE06-D3(BJ) against r²SCAN+rVV10": {"on_each_member's_sign": {"agree": 1, "disagree": 0, "too_close_to_tell": 1}, "on_each_pair's_order": {"agree": 0, "disagree": 0, "too_close_to_tell": 1}, "mean_difference": 0.105, "mean_absolute_difference_as_percent_of_the_mean_size": 150.0, "mean_absolute_difference_in_changes_between_members_as_percent_of_their_mean_size": 78.6}, "rev-vdW-DF2 against r²SCAN+rVV10": {"on_each_member's_sign": {"agree": 1, "disagree": 0, "too_close_to_tell": 1}, "on_each_pair's_order": {"agree": 1, "disagree": 0}, "mean_difference": -0.08, "mean_absolute_difference_as_percent_of_the_mean_size": 114.3, "mean_absolute_difference_in_changes_between_members_as_percent_of_their_mean_size": 42.9}, "RPBE against r²SCAN+rVV10": {"on_each_member's_sign": {"agree": 1, "disagree": 0, "too_close_to_tell": 1}, "on_each_pair's_order": {"agree": 1, "disagree": 0}, "mean_difference": -0.09, "mean_absolute_difference_as_percent_of_the_mean_size": 128.6, "mean_absolute_difference_in_changes_between_members_as_percent_of_their_mean_size": 57.1}}}, {"quantity": "the segregation energy from a deep layer to the lowest site in the second outermost layer of the atoms that it replaces, with any cover left in place, in eV", "methods_and_checks": ["Plane-wave PAW DFT on slabs in the DFT code, with no zero-point terms. The structures were relaxed with r²SCAN+rVV10, and any other method is a single point on those. This sort of step missed our check against measurements. Against 6 measured segregation enthalpies on Si(001) and Ge(001), r²SCAN+rVV10 was off by 0.29 eV on average (53% of their mean size), and too low in 4. On the same structures the error was 0.30 eV (53%) in HSE06-D3(BJ), 0.26 eV (47%) in rev-vdW-DF2, 0.28 eV (51%) in RPBE. Of 9 differences over 0.3 eV between those cases, r²SCAN+rVV10 had the right sign in 8, and was off by 0.39 eV (72%) on average. The references are all one laboratory's, from growth that may not have reached equilibrium, and no compound was checked. RPBE has no dispersion term, so can put a state that dispersion binds, as it does a large adsorbed molecule, far too high. The methods' agreement is therefore also counted without it. "], "members": [{"member": "Cl", "r²SCAN+rVV10": -0.14, "HSE06-D3(BJ)": -0.06, "rev-vdW-DF2": -0.22, "RPBE": -0.19, "ωB97M-V": -0.08}, {"member": "H", "r²SCAN+rVV10": -0.08, "HSE06-D3(BJ)": -0.05, "rev-vdW-DF2": -0.09, "RPBE": -0.1, "ωB97M-V": -0.08}], "agreement": {"margin": 0.03, "all methods but RPBE": {"on_each_member's_sign": {"agree": 2, "disagree": 0}, "on_each_pair's_order": {"agree": 0, "disagree": 0, "too_close_to_tell": 1}}, "all methods": {"on_each_member's_sign": {"agree": 2, "disagree": 0}, "on_each_pair's_order": {"agree": 0, "disagree": 0, "too_close_to_tell": 1}}, "HSE06-D3(BJ) against r²SCAN+rVV10": {"on_each_member's_sign": {"agree": 2, "disagree": 0}, "on_each_pair's_order": {"agree": 0, "disagree": 0, "too_close_to_tell": 1}, "mean_difference": 0.055, "mean_absolute_difference_as_percent_of_the_mean_size": 50.0, "mean_absolute_difference_in_changes_between_members_as_percent_of_their_mean_size": 83.3}, "rev-vdW-DF2 against r²SCAN+rVV10": {"on_each_member's_sign": {"agree": 2, "disagree": 0}, "on_each_pair's_order": {"agree": 1, "disagree": 0}, "mean_difference": -0.045, "mean_absolute_difference_as_percent_of_the_mean_size": 40.9, "mean_absolute_difference_in_changes_between_members_as_percent_of_their_mean_size": 116.7}, "ωB97M-V against r²SCAN+rVV10": {"on_each_member's_sign": {"agree": 2, "disagree": 0}, "on_each_pair's_order": {"agree": 0, "disagree": 0, "too_close_to_tell": 1}, "mean_difference": 0.03, "mean_absolute_difference_as_percent_of_the_mean_size": 27.3, "mean_absolute_difference_in_changes_between_members_as_percent_of_their_mean_size": 100.0}, "RPBE against r²SCAN+rVV10": {"on_each_member's_sign": {"agree": 2, "disagree": 0}, "on_each_pair's_order": {"agree": 1, "disagree": 0}, "mean_difference": -0.035, "mean_absolute_difference_as_percent_of_the_mean_size": 31.8, "mean_absolute_difference_in_changes_between_members_as_percent_of_their_mean_size": 50.0}}}]}